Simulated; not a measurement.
{"formula": "C26H28O4", "space_group": "P-1", "property": "band gap", "method": {"name": "HSE06, without phonons or spin–orbit coupling, but for the values that name the coupling", "program": "dft", "known_error": ""}, "notes": ["HSE06's band edges were sought on its k-mesh, at points where the ground state's bands lie at or near their edges, and where its own levels pointed to a narrower gap. So a place that symmetry doesn't fix is usually taken from those bands, and is only rough.", "Coordinates of k are in the reciprocal axes of the conventional cell."], "structure": {"cell": {"a": 6.306, "b": 7.424, "c": 11.3, "alpha": 97.14, "beta": 97.16, "gamma": 99.9}, "sites": [["C", "2i", -0.0047, 0.1245, 0.3807], ["C", "2i", 0.0081, 0.6526, 0.096], ["C", "2i", 0.003, 0.2574, 0.4793], ["C", "2i", 0.011, 0.8029, 0.1913], ["C", "2i", 0.1841, 0.4524, 0.9568], ["C", "2i", 0.188, 0.9183, 0.2553], ["C", "2i", 0.1851, 0.0636, 0.3536], ["C", "2i", 0.1993, 0.3328, 0.5542], ["C", "2i", 0.2182, 0.6116, 0.0565], ["C", "2i", 0.2452, 0.8444, 0.9266], ["C", "2i", 0.2936, 0.4217, 0.2083], ["C", "2i", 0.3816, 0.1442, 0.4282], ["C", "2i", 0.3889, 0.2754, 0.5282], ["H", "2i", 0.1448, 0.6973, 0.5005], ["H", "2i", 0.099, 0.894, 0.949], ["H", "2i", 0.1499, 0.1827, 0.7882], ["H", "2i", 0.1592, 0.9344, 0.6756], ["H", "2i", 0.1537, 0.4362, 0.2548], ["H", "2i", 0.2028, 0.4348, 0.6324], ["H", "2i", 0.2008, 0.7427, 0.8444], ["H", "2i", 0.2518, 0.296, 0.1416], ["H", "2i", 0.3341, 0.4231, 0.9275], ["H", "2i", 0.3479, 0.8992, 0.2365], ["H", "2i", 0.3642, 0.9612, 0.9117], ["H", "2i", 0.4297, 0.4089, 0.274], ["H", "2i", 0.4577, 0.6681, 0.4137], ["H", "2i", 0.4708, 0.9019, 0.5916], ["O", "2i", 0.3467, 0.7694, 0.0234], ["O", "2i", 0.3646, 0.5807, 0.1555]], "relaxed_in": "r²SCAN+rVV10", "starting_structure": "a measured one from the Crystallography Open Database"}, "values": {"band_gap_eV": 3.39, "gap_type": "indirect, but nearly direct", "valence_top_at": "zone-boundary point k = (0, 0, 0.5)", "conduction_bottom_at": "near k = (−0.24, 0.23, 0.13)", "least_direct_gap_eV": 3.41, "least_direct_gap_at": "zone-boundary point k = (0, 0, 0.5)", "band_gap_with_spin_orbit_eV": 3.39}, "ground_state": {"method": "r²SCAN+rVV10", "program": "dft", "energy_above_hull_meV_per_atom": 219, "band_gap_eV": 2.72, "magnetic_order": "none"}, "notes_on_the_results": {"notes": ["Spin–orbit coupling doesn't change the gap in r²SCAN on this structure, and so is taken not to change HSE06's.", "The remaining notes are on the crystal's structure and ground state.", "Its volume ends 7% smaller than in the measured structure from which it began. The calculation leaves out thermal and zero-point expansion."]}, "run_times": {"this_property": ["HSE06 single point with band energies (58 atoms, 18 k-points, bands at 7 k-points): 25 s on 32 vCPUs (Intel Xeon).", "r²SCAN single point, 2 runs (58 atoms): 10 s (18 k-points) and 28 s (90 k-points) on 16 vCPUs (Intel Xeon).", "r²SCAN single point with band energies, 3 runs (58 atoms, 18 k-points): from 11 s (bands at 15 k-points) to 66 s (bands at 111 k-points) on 16 vCPUs (Intel Xeon), summing to 1.7 min.", "r²SCAN+SOC single point with band energies (58 atoms, 18 k-points, with a search for the band edges over many further k-points): 45 s on 16 vCPUs (Intel Xeon).", "Together these used 62 vCPU-minutes.", "Of these, the runs added for a study of the band edges with spin–orbit coupling (methods run: r²SCAN, r²SCAN+SOC) used 49 vCPU-minutes.", "A calculation may also rest on runs that weren't added for it."]}}